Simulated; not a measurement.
{"compound": "W(C11H19N2)2(NtBu)2", "formula": "C30H56N6W", "g_per_mol": 684.7, "ligands_with_charges_guessed_from_their_bond_lengths": {"C11H19N2": "CC(C)(C)c1cc(C(C)(C)C)[n-]n1, bound by 2 N", "NtBu": "CC(C)(C)[N-2], bound by 1 N"}, "crystal": "The start is a measured structure (at 295 K, El-Kadri et al., 2006, doi:10.1039/b515378f; COD 7006912). As it's used here, it's in P2_1/c and is made of molecules, with 4 C30H56N6W in a primitive cell.", "method": "Plane-wave PAW DFT in VASP 6.6.1, at 520 eV, without spin–orbit coupling. rev-vdW-DF2 relaxed the crystal, with its cell and in its starting symmetry unless a mode at Γ proved clearly unstable, and the free molecule. r²SCAN-D4, r²SCAN+rVV10 and, in all but the dearest crystals, PBE0-D4 are single points on those structures. The compound is taken to stay this crystal and to evaporate whole: melting, other crystal forms, the loss of a ligand and decomposition weren't calculated, so a value doesn't show that it can be sublimed. Each molecule is in a cube that keeps it over 9 Å from its images, with a dipole correction. The crystal's k-mesh is 2×1×1 for its energies, in a primitive cell of 10.9×17.9×18.6 Å, and repeats over at least 10.5 Å for its relaxation. PBE0's exact exchange is cut off at 7 Å in both phases. No larger or smaller molecule was tried in the vapour. Its vibrations weren't calculated, so it has no vapour pressure, and the crystal's stability is untested.", "known_errors": ["In a check against measurements, rev-vdW-DF2 met our marks for enthalpies and temperatures, but missed our mark for changes between like compounds. They're mostly halides, carbonyls, cyclopentadienyls and β-diketonates, with no amide or alkoxide. Some vibrations, single points and gases' shapes were redone after its first scores.", "On 69 measured crystals the enthalpy's mean error was 13% in rev-vdW-DF2, 13% in r²SCAN-D4, 19% in r²SCAN+rVV10 and 11% in PBE0-D4, with biases of +8%, +3%, +17% and +3%. Part of that is the measurements', as two of one compound differ by 13% on average, in the 39 that have several. In rev-vdW-DF2 the change between 92 like pairs was off by 14 kJ/mol (81% of its mean size), with the right sign in 40 of the 53 changes of 10 kJ/mol or more.", "On 29, the kelvins at which a measured pressure is reached were off by 8%, 12%, 8% and 12%, in that order of methods, and the pressures by a mean 1.0, 1.6, 1.0 and 1.7 powers of ten. For the 16 metal-organics, hypothetical packings included, log10 of the calculated pressure over the measured one averaged +1.2, +1.9, +0.1 and +2.4, and 9 M(acac)3's entropies of sublimation were 12 to 20% too high, which r²SCAN+rVV10's high enthalpies offset.", "Hypothetical packings were off by 24% in 25 enthalpies and 15% in 6 temperatures, in rev-vdW-DF2. The worst temperature, ZrBr4's, was off by -44%.", "A second DFT program, our DFT code, repeated 44 early crystals' static energies on the same structures. It differed by a mean 1.5% in r²SCAN+rVV10, but was always lower in rev-vdW-DF2: by 4 to 7% for compounds with carbon, and by up to 18% for halides.", "In small crystals, 680 eV (six tested) or finer grids (five) moved the static energies by 0.6% at most. Another 3 Å on the least vacuum and the mesh's least repeat (eleven) moved them by up to 0.3%, or 2% in SbI3. A larger cell for the vibrations moved six crystals' entropies by up to 1.6%, and their lowest optical modes by up to 7%, but in 39 whose first cell had forces of over 0.04 eV/Å it moved the entropy by up to 6%, and in 17 of those a low mode by 10 to 58%. ", "For a random 30 early molecules of over 35 atoms, a longer search of the gas's shapes, from another seed, gained at most 0.6 kJ/mol (0.3% of the static energy). "], "spin": {"net_unpaired_electrons": "0", "about": "No other spin of the crystal's own molecule was calculated."}, "sublimation": [{"change": "W(C11H19N2)2(NtBu)2, crystal → W(C11H19N2)2(NtBu)2, gas", "static_energy_kJ_per_mol": {"rev-vdW-DF2": 152.1, "r²SCAN-D4": 129.9, "r²SCAN+rVV10": 153.6, "PBE0-D4": 125.4, "range": "28.2 kJ/mol, 20% of their mean size"}, "enthalpy_at_298_K_kJ_per_mol_guessed_as_2RT_less": {"rev-vdW-DF2": 147.2, "r²SCAN-D4": 124.9, "r²SCAN+rVV10": 148.7, "PBE0-D4": 120.5, "range": "28.2 kJ/mol, 21% of their mean size"}}], "parts_of_the_first_static_energy_kJ_per_mol": {"parting_the_rigid_molecules_in_rev-vdW-DF2": 157.7, "their_relaxing_in_the_gas_in_rev-vdW-DF2": -5.6, "the_D4_term_of_r²SCAN-D4": 102.2, "the_D4_term_of_PBE0-D4": 154.5}, "in_rev-vdW-DF2": {"mean_bonds_Å": {"measured": {"W–N": 2.035}, "relaxed_crystal": {"W–N": 2.051}, "gas": {"W–N": 2.051}}, "crystal": {"density_g_per_cm3": 1.346, "short_contacts_between_molecules_Å": {"H···H": 2.13, "C···H": 2.78, "C···C": 3.53}, "space_group": "P2_1/c", "hall_symbol": "-P 2ybc", "cell_Å_and_degrees": [17.92, 10.902, 18.638, 90.0, 111.903, 90.0], "fractional_sites": "W 0.1938 0.0871 0.7273; N 0.0912 0.1034 0.7150; N 0.2078 0.9446 0.6891; N 0.2530 0.0779 0.8452; N 0.2475 0.2034 0.8406; N 0.2180 0.2106 0.6560; N 0.2963 0.1871 0.7030; C 0.3466 0.1509 0.9515; C 0.2933 0.3482 0.6277; C 0.3135 0.0432 0.9116; C 0.3043 0.2496 0.9041; C 0.2143 0.3084 0.6097; C 0.3427 0.2701 0.6872; C 0.0022 0.0584 0.7805; C 0.9858 0.9517 0.6556; C 0.9532 0.1764 0.6555; C 0.1453 0.8397 0.5670; C 0.1953 0.7227 0.6933; C 0.2939 0.8210 0.6440; C 0.3813 0.8665 0.8781; C 0.2604 0.8316 0.9135; C 0.3923 0.8952 0.0146; C 0.4035 0.4208 0.9535; C 0.2735 0.4239 0.9750; C 0.2735 0.4554 0.8412; C 0.0879 0.4104 0.6007; C 0.0865 0.2565 0.5000; C 0.1526 0.4603 0.5051; C 0.4567 0.1926 0.8025; C 0.4695 0.2068 0.6735; C 0.4648 0.3993 0.7460; C 0.0089 0.0724 0.7009; C 0.2102 0.8329 0.6490; C 0.3364 0.9103 0.9297; C 0.3138 0.3865 0.9180; C 0.1357 0.3587 0.5539; C 0.4330 0.2676 0.7276; H 0.3951 0.1571 0.0077; H 0.3125 0.4231 0.6002; H 0.0419 0.9843 0.8137; H 0.0202 0.1440 0.8139; H 0.9398 0.0361 0.7732; H 0.9869 0.9630 0.5972; H 0.9249 0.9226 0.6499; H 0.0285 0.8786 0.6855; H 0.9685 0.2629 0.6882; H 0.8900 0.1536 0.6448; H 0.9590 0.1902 0.5993; H 0.1564 0.9189 0.5356; H 0.0853 0.8499 0.5696; H 0.1459 0.7556 0.5343; H 0.2017 0.6364 0.6653; H 0.1345 0.7264 0.6950; H 0.2395 0.7215 0.7531; H 0.3078 0.9036 0.6173; H 0.2959 0.7403 0.6090; H 0.3407 0.8101 0.7021; H 0.3438 0.8786 0.8165; H 0.3974 0.7687 0.8889; H 0.4372 0.9195 0.8903; H 0.2278 0.8595 0.9506; H 0.2772 0.7342 0.9253; H 0.2189 0.8401 0.8529; H 0.4483 0.9483 0.0284; H 0.4092 0.7980 0.0267; H 0.3628 0.9246 0.0542; H 0.4344 0.3735 0.0090; H 0.4348 0.3977 0.9144; H 0.4099 0.5204 0.9648; H 0.2994 0.3734 0.0301; H 0.2085 0.4045 0.9501; H 0.2816 0.5230 0.9874; H 0.2086 0.4352 0.8153; H 0.3000 0.4292 0.7986; H 0.2812 0.5551 0.8510; H 0.0756 0.3384 0.6363; H 0.0299 0.4483 0.5615; H 0.1216 0.4842 0.6396; H 0.0751 0.1799 0.5332; H 0.1185 0.2205 0.4642; H 0.0281 0.2932 0.4610; H 0.1872 0.5358 0.5420; H 0.0957 0.4988 0.4644; H 0.1868 0.4248 0.4711; H 0.4311 0.2320 0.8427; H 0.5227 0.1910 0.8313; H 0.4349 0.0976 0.7906; H 0.4447 0.1140 0.6569; H 0.5354 0.1991 0.7025; H 0.4565 0.2612 0.6205; H 0.4499 0.4546 0.6930; H 0.5308 0.3993 0.7755; H 0.4387 0.4455 0.7839"}, "gas": {"W(C11H19N2)2(NtBu)2": {"search": "The learned potential OrbMol-v2 relaxed 40 shaken starts, with any groups turned, and no other isomer tried. DFT relaxed the shape that it has in the crystal's start, and the potential's lowest. The second ended lower, by 0.7 kJ/mol.", "ligand_atoms_at_bonding_distance": "W has 6 N", "dipole_D": 0.28, "structure_Å": "W 0.577 0.364 0.337; N 1.048 2.045 0.054; N 1.679 -0.325 1.536; N 0.943 -0.577 -1.447; N -0.272 -0.046 -1.800; N -1.247 0.385 1.269; N -1.283 -0.934 0.893; C 0.284 -1.646 -3.265; C -3.343 -0.283 1.482; C 1.300 -1.563 -2.310; C -0.694 -0.689 -2.894; C -2.489 0.813 1.617; C -2.547 -1.355 1.004; C 1.419 4.136 1.245; C 1.291 4.050 -1.273; C 3.259 3.026 -0.074; C 4.052 -0.686 1.945; C 2.280 -1.797 3.355; C 2.639 0.694 3.513; C 3.759 -1.404 -1.956; C 2.802 -3.263 -3.346; C 2.417 -3.242 -0.865; C -2.727 -1.599 -4.016; C -1.673 0.538 -4.814; C -2.880 0.483 -2.611; C -1.765 2.662 3.119; C -4.191 2.386 2.536; C -2.569 3.146 0.776; C -1.836 -3.458 -0.139; C -3.092 -3.544 2.035; C -4.267 -2.813 -0.063; C 1.747 3.302 -0.005; C 2.657 -0.525 2.573; C 2.565 -2.364 -2.126; C -1.992 -0.321 -3.573; C -2.755 2.244 2.015; C -2.932 -2.784 0.702; H 0.255 -2.315 -4.119; H -4.407 -0.303 1.698; H 0.341 4.349 1.298; H 1.712 3.596 2.158; H 1.961 5.095 1.214; H 1.503 3.444 -2.167; H 1.816 5.014 -1.366; H 0.208 4.240 -1.235; H 3.594 2.498 0.831; H 3.821 3.970 -0.159; H 3.492 2.398 -0.948; H 4.316 0.206 1.358; H 4.079 -1.561 1.279; H 4.809 -0.825 2.733; H 2.997 -1.978 4.173; H 2.280 -2.671 2.686; H 1.272 -1.693 3.785; H 2.913 1.606 2.964; H 3.352 0.554 4.341; H 1.631 0.833 3.935; H 3.887 -0.779 -2.854; H 4.687 -1.976 -1.796; H 3.611 -0.737 -1.094; H 3.729 -3.841 -3.210; H 2.901 -2.668 -4.268; H 1.975 -3.978 -3.482; H 2.214 -2.624 0.023; H 3.341 -3.818 -0.690; H 1.582 -3.951 -0.984; H -2.125 -2.183 -4.729; H -2.955 -2.245 -3.154; H -3.676 -1.337 -4.511; H -1.036 -0.012 -5.524; H -1.144 1.459 -4.521; H -2.604 0.822 -5.333; H -2.386 1.418 -2.307; H -3.100 -0.089 -1.695; H -3.833 0.735 -3.104; H -1.895 2.035 4.016; H -1.933 3.713 3.402; H -0.725 2.557 2.777; H -4.363 1.746 3.415; H -4.927 2.117 1.761; H -4.380 3.430 2.831; H -1.555 3.039 0.361; H -2.731 4.203 1.046; H -3.290 2.875 -0.012; H -1.670 -2.920 -1.086; H -2.128 -4.495 -0.372; H -0.879 -3.477 0.403; H -2.148 -3.535 2.601; H -3.376 -4.593 1.847; H -3.872 -3.083 2.662; H -5.079 -2.361 0.528; H -4.552 -3.853 -0.288; H -4.192 -2.263 -1.013"}}}, "run_times": ["r²SCAN single point on a molecule, to choose its spin, in VASP (93 atoms): 106 s on 32 vCPUs (AMD EPYC).", "rev-vdW-DF2 relaxation of a crystal and its cell in VASP (372 atoms): 4,834 s on 32 vCPUs (AMD EPYC).", "single points on a crystal, up to r²SCAN+rVV10, in VASP (372 atoms): 2,118 s on 32 vCPUs (AMD EPYC).", "single points on a crystal, up to PBE0, in VASP (372 atoms): 13,020 s on 32 vCPUs (AMD EPYC).", "rev-vdW-DF2 single point on a molecule in its crystal's shape, in VASP (93 atoms): 170 s on 32 vCPUs (AMD EPYC).", "a search of a molecule's shapes, with the learned potential OrbMol-v2 (93 atoms): 693 s on 8 vCPUs (AMD EPYC).", "rev-vdW-DF2 relaxation of a molecule in VASP, 2 runs (93 atoms): 1,357 to 2,476 s each on 32 vCPUs (AMD EPYC, Intel Xeon).", "single points on a molecule, up to r²SCAN+rVV10, in VASP (93 atoms): 551 s on 32 vCPUs (Intel Xeon).", "single points on a molecule, up to PBE0, in VASP (93 atoms): 523 s on 32 vCPUs (Intel Xeon)."]}